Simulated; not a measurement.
{"formula": "MgPt6Zn", "space_group": "P4/mmm", "property": "orbital make-up of the electronic states", "method": {"name": "r²SCAN, with Löwdin's projections of the states", "program": "our DFT code", "known_error": "In our tests on 61 crystals, our DFT code and VASP agreed within 0.05 eV on a centre and 1 point on a share nine times in ten, but another choice of orbitals often changes a share by 10 to 60% of itself, and typically moves a centre by 0.1 eV, or by 0.3 for an early metal's d and 0.7 for a metal's p."}, "notes": ["Our DFT code projects the states on free atoms' orbitals, made orthogonal by Löwdin's method, and our own script averages over energy, so counts and shares are approximate.", "A shell's centre is the mean energy of the middle 80% of its filled states, over all its element's atoms, and its marks are the means around their 10% and 90% points. Its count includes its share of the bonds, so a formally empty shell has one too.", "In our tests against measurement (in arXiv:1505.05245 and arXiv:2007.11150), r²SCAN put the d states of Zn and Cd 1.6 to 3.2 eV too high.", "Energies are from the Fermi level, and states are counted down to −12 eV, or −17 for Zn 3d. A shell may have gaps between its marks, so its centre is a mean and needn't be a level. Weight in a distant band can pull a mark far out, and the centre too.", "Densities of states are of both spins, and are converged to about 5%, except beside narrow peaks and in dips. Those at the Fermi level are averaged over about 0.1 eV, so beside a steep edge they take in its tail.", "The rest of the states lies in shells that aren't named, such as most elements' outer s, or in no orbital, as between the atoms. Most metals' empty p shells aren't projected on, so their neighbours' counts and shares take in part of that weight.", "These states are calculated without spin–orbit coupling, which would split Pt 5d."], "structure": {"cell": {"a": 3.91, "c": 7.831}, "sites": [["Mg", "1a", 0, 0, 0], ["Pt", "1c", 0.5, 0.5, 0], ["Pt", "1d", 0.5, 0.5, 0.5], ["Pt", "4i", 0, 0.5, 0.2531], ["Zn", "1b", 0, 0, 0.5]], "relaxed_in": "r²SCAN", "starting_structure": "a calculated one from the Alexandria database"}, "values": {"filled_shells": {"Pt 5d": {"electrons_per_atom": 9.1, "centre_eV": -3.34, "lower_mark_eV": -5.8, "upper_mark_eV": -1.1}, "Zn 3d": {"electrons_per_atom": 10.0, "centre_eV": -7.15, "lower_mark_eV": -7.5, "upper_mark_eV": -5.8}}, "states_at_the_fermi_level_per_eV_per_atom": 0.93, "mean_states_per_eV_per_atom_in_ranges_from_the_fermi_level": {"−1.5 to 0 eV": 0.9, "−0.3 to 0 eV": 0.81, "0 to 0.3 eV": 0.84, "0 to 1.5 eV": 0.35}, "shares_at_the_fermi_level_percent": {"Pt 5d": 74, "the rest": 26}, "states_at_the_fermi_level_per_eV_per_atom_of_its_element": {"Pt 5d": 0.92, "Zn 3d": 0.025}}, "ground_state": {"method": "r²SCAN", "program": "our DFT code", "energy_above_hull_meV_per_atom": 0, "magnetic_order": "none"}, "notes_on_the_results": {"notes": ["Within 1.5 eV of the Fermi level the density of states, per eV and atom and averaged over about 0.1 eV, is highest (1.73) at the lower end of that range. Within 1.5 eV of the Fermi level it is lowest (0.089) at the upper end of that range."]}, "run_times": {"this_property": ["Our DFT code, r²SCAN single point with density of states (8 atoms, 405 k-points, 2,601-point k-mesh for the density of states): 14 s on 16 vCPUs (AMD EPYC)."]}}